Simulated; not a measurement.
{"formula": "Ba4P2O", "space_group": "I4/mmm", "property": "electric field gradients and quadrupole couplings", "method": {"name": "r²SCAN+rVV10", "program": "dft", "known_error": "In our tests on 74 crystals, 83 quadrupole couplings of various elements lay typically 10% from the measured ones, and within 25% four times in five, though small ones can be far off."}, "notes": ["The gradients are for atoms at rest. Vzz is the tensor's principal value of largest size. A coupling is the size of eQVzz/h, for the isotope's tabulated quadrupole moment Q (Stone, IAEA, INDC(NDS)-0833, 2021). A site's number counts its element's sites in the structure's order."], "caution": "The crystal's structure or ground state is in some doubt; see the notes after the results.", "structure": {"cell": {"a": 5.099, "c": 16.866}, "sites": [["Ba", "4c", 0, 0.5, 0], ["Ba", "4e", 0, 0, 0.1768], ["P", "4e", 0, 0, 0.3647], ["O", "2a", 0, 0, 0]], "relaxed_in": "r²SCAN+rVV10", "starting_structure": "a calculated one from the Alexandria database"}, "values": {"sites": {"Ba1": {"Vzz_1e21_V_per_m2": -21.3, "asymmetry": 0.01, "isotope": "137Ba", "quadrupole_coupling_size_MHz": 122, "highest_NQR_line_MHz": 60.8}, "Ba2": {"Vzz_1e21_V_per_m2": -7.91, "asymmetry": 0.0, "isotope": "137Ba", "quadrupole_coupling_size_MHz": 45.1, "highest_NQR_line_MHz": 22.6}, "P": {"Vzz_1e21_V_per_m2": -3.22, "asymmetry": 0.0}, "O": {"Vzz_1e21_V_per_m2": 5.3, "asymmetry": 0.0, "Vzz_axis": "along c", "isotope": "17O", "quadrupole_coupling_size_MHz": 3.28, "highest_NQR_line_MHz": 0.984}}}, "ground_state": {"method": "r²SCAN+rVV10", "program": "dft", "energy_above_hull_meV_per_atom": 12, "magnetic_order": "none"}, "notes_on_the_results": {"notes": ["By Löwdin's projections, O's p orbital along the axis of Vzz holds 1.61 electrons, and the two across it 1.69 each on average. These counts move charge from anions to cations, so they compare only between sites with like neighbours, and to about 0.03 electron. In our tests an imbalance of under 0.2 electron followed the gradient poorly.", "The remaining notes are on the crystal's structure and ground state.", "The crystal lies 12 meV per atom above another structure of this formula, one from the Materials Project in space group Cmce.", "At its size, the gap in r²SCAN+rVV10 is typically 20 to 40% too narrow, by our tests, and can be under half the real one."]}, "run_times": {"this_property": ["r²SCAN+rVV10 single point with electric field gradients (7 atoms, 200 k-points): 11 s on 4 vCPUs (AMD EPYC).", "r²SCAN+rVV10 single point (7 atoms, 200 k-points): 13 s on 4 vCPUs (AMD EPYC).", "Together these used 96 vCPU-seconds."]}}